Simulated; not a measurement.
{"formula": "Fe2NiAl3", "space_group": "Pmmm", "property": "magnetic ground state among collinear orders", "method": {"name": "r²SCAN", "program": "dft", "known_error": "On metals of V to Ni other than oxides and halides in our tests, it told rightly whether a magnet has a net moment or is an antiferromagnet in 82 of 96, made strong magnets' net moments 14% too large on average, and gave moments to 13 of 22 that have no magnetic order. Its competing phases and elements may have used any of our builds. Put on one zero, their energies agreed within 0.13 meV per atom in nine of ten, but about one magnetic run in fifty ended in another state."}, "notes": ["The moments are spins alone, and a site's is that within a sphere whose radius is about 0.4 of its atom's shortest bond.", "r²SCAN puts the magnetic metals Cr, Fe and Co too low in energy beside many of their compounds, so one that has been made can seem unstable, most of all where that element is among its competing phases.", "Plain r²SCAN's moments in the antiferromagnetic metals that we tested were about right where the measured ones are large, but 1 to 2 μB too high where those are about 2 μB or less. Plain r²SCAN also gives moments, small or large, to many metals that have no magnetic order."], "caution": "Some of these results are doubtful; see the notes after them.", "structure": {"cell": {"a": 2.711, "b": 2.888, "c": 9.512}, "sites": [["Fe", "2q", 0, 0, 0.3273], ["Ni", "1a", 0, 0, 0], ["Al", "1h", 0.5, 0.5, 0.5], ["Al", "2t", 0.5, 0.5, 0.1566]], "relaxed_in": "r²SCAN", "starting_structure": "a calculated one from the Alexandria database"}, "values": {"magnetic_order": "antiferromagnetic", "kind_of_order_is_decided_in_this_method": true, "net_moment_μB_per_formula_unit": 0.0, "site_moments_μB": {"Fe": [2.37, -2.37]}, "list_of_orders": [{"order": "spins opposed in all of the Fe–Fe pairs at 2.80 Å, none at 3.29 Å, none at 6.23 Å and all at 6.26 Å", "energy_meV_per_magnetic_atom": -32}, {"order": "the ground state's order (spins opposed in half of the Fe–Fe pairs at 2.80 Å, all at 3.29 Å, all at 6.23 Å and half at 6.26 Å)", "energy_meV_per_magnetic_atom": -6.0}, {"order": "spins opposed in all of the Fe–Fe pairs at 2.80 Å, none at 3.29 Å, all at 6.23 Å and all at 6.26 Å", "energy_meV_per_magnetic_atom": -4.6}, {"order": "spins opposed in none of the Fe–Fe pairs at 2.80 Å, all at 3.29 Å, all at 6.23 Å and none at 6.26 Å", "energy_meV_per_magnetic_atom": -0.6}, {"order": "parallel spins", "energy_meV_per_magnetic_atom": 0}]}, "ground_state": {"method": "r²SCAN", "program": "dft", "energy_above_hull_meV_per_atom": 44}, "notes_on_the_results": {"notes": ["By their coarse meshes of k-points, the list's energies can be several meV off.", "The crystal's relaxation began in space group P4/mmm with 6 atoms in the primitive cell, and didn't keep that symmetry.", "Spins are parallel out to 2.71 Å, and opposed in all of the Fe–Fe pairs at 2.89 Å and in all at 3.29 Å.", "This is the lowest state found from 32 collinear starts. The list's distances and energies, per Fe, are from rougher runs with fewer k-points, on one structure from earlier in the search, far from the final one. With the two compared states relaxed and with the full k-points, this state lies 46 meV per Fe below the state whose large Fe spins are parallel. The order that is lowest in the list ends 11.2 meV per Fe above this one. The list leaves out further states, from +5.8 up.", "This order ends lower than in the list, after a relaxation that strains the crystal by up to 3.3%.", "A start with parallel spins that is relaxed from this order's structure ends 28 meV per Fe above it. So the larger difference holds a change of structure, and isn't only a coupling of the spins."]}}